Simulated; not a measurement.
{"formula": "Hg3CdS4", "space_group": "I-42m", "property": "lattice thermal conductivity", "of": {"temperature_K": 300}, "method": {"name": "the phonons' Boltzmann equation with three-phonon, four-phonon and isotope scattering, and wave-like tunnelling between branches, on forces from r²SCAN+rVV10", "program": "The DFT code, phono3py 4.13 and FourPhonon 1.3, with our own scripts for the force constants", "known_error": "In our tests near 300 K, some in PBEsol, crystals that were too anharmonic for this method or had imaginary modes came out at 0.3 to 4 times the measured value."}, "notes": ["Hg and Cd are ordered here on sites with like surroundings, over which a real sample may mix them at random. The conductivity is the ordered model's. Scattering by disorder is left out, so the disordered alloy's may be several times lower, above all where it mixes unlike masses.", "An element's sites are numbered in the order in which the structure lists them.", "Wavevectors q are in the reciprocal axes of the conventional cell.", "The values leave out spin–orbit coupling.", "The remaining notes are on the crystal's structure and ground state.", "The ground state's two gaps alone don't show whether spin–orbit coupling has inverted the bands."], "caution": "Some of these results are doubtful; see the notes after them.", "structure": {"cell": {"a": 5.883, "c": 11.767}, "sites": [["Hg", "2a", 0, 0, 0], ["Hg", "4d", 0, 0.5, 0.25], ["Cd", "2b", 0, 0, 0.5], ["S", "8i", 0.2484, 0.2484, 0.3758]], "relaxed_in": "r²SCAN+rVV10", "starting_structure": "a calculated one from the Alexandria database"}, "values": {"conductivity_W_per_m_K": null}, "ground_state": {"method": "r²SCAN+rVV10", "program": "dft", "energy_above_hull_meV_per_atom": 35, "magnetic_order": "none"}, "notes_on_the_results": {"notes": ["The conductivity isn't settled, since at 300 K the calculated widths of its phonons are on average 11.9% of their frequencies, and we trust this perturbation theory only up to 8%. Without four-phonon scattering, whose calculated rates are unsure once they are so high, the mean width would be 5.5%. The fitted force constants give no imaginary phonon.", "The solution itself came to 0.46 W/(m K), as a mean over directions. That and the figures below may be far off, and count as no values. In our tests, crystals that were too anharmonic mostly came out at 0.4 to 0.9 times their measured conductivities, but CuI at 4 times. The force constants were fitted to the forces in 140 randomly displaced supercells, without the long-range forces of Born charges, for which the crystal's gap in r²SCAN+rVV10 is too narrow.", "By direction, the solution came to 0.47 W/(m K) in the plane of a and b, and 0.44 along c.", "The heat capacity is 1.53 MJ/(m³ K). In displacements as large as classical thermal motion's, the cubic forces are 27% of the harmonic ones. The strongest bonds set that figure, which says little of a loosely held atom. Over all the modes, most of which carry little heat, the phonons' widths are on average 11.9% of their frequencies, and would be 5.5% without four-phonon scattering. Four-phonon collisions make 47% of the scattering of those that carry the heat.", "Half of the heat is carried by phonons below 49 cm⁻¹, and nine tenths below 217, in a spectrum that reaches 294 and whose widest gap runs from 113 to 188. Half is carried by free paths of over 3.5 nm, in modes that hold 1.7% of the heat capacity. Half is carried by phonons that are faster than 1.5 km/s, and half by those that live longer than 2.1 ps. These medians follow whichever modes still carry the heat, so more scattering can raise them.", "By frequency, in steps of 25 cm⁻¹ from zero, the shares of the heat are 35, 14, 19, 11, 7, 0, 0, 0, 4 and 4%, with 5% above 250. By branch, counted from the lowest at each wavevector, the first 6 carry 18, 14, 3, 1, 2 and 7%, and the other 18 together 55%.", "These are the 8 modes with the largest shares of the heat on this mesh of 1,210 wavevectors, each with its number of equivalent wavevectors, its frequency, speed and lifetime, and their joint share: branch 2 at q = (1/11, 0, 0), ×4, 9 cm⁻¹, 1.6 km/s, 46 ps, 4.7%; branch 1 at q = (1/11, 0, 0), ×4, 8 cm⁻¹, 1.5 km/s, 51 ps, 4.5%; branch 6 at q = (1/11, 0, 1/5), ×8, 26 cm⁻¹, 2.8 km/s, 3.9 ps, 2.4%; branch 2 at q = (1/11, 1/11, 0), ×4, 12 cm⁻¹, 1.6 km/s, 26 ps, 2.3%; branch 1 at q = (1/11, 1/11, 1/5), ×8, 10 cm⁻¹, 1.1 km/s, 30 ps, 2.3%; branch 2 at q = (1/11, 1/11, 1/5), ×8, 11 cm⁻¹, 1.1 km/s, 22 ps, 1.8%; branch 2 at q = (1/11, 0, 1/5), ×8, 13 cm⁻¹, 1.5 km/s, 10 ps, 1.8%; branch 1 at q = (1/11, 0, 1/5), ×8, 7 cm⁻¹, 0.91 km/s, 28 ps, 1.8%. The modes nearest Γ also stand for the longer waves that the mesh misses, so their shares, and those of the lowest frequencies, depend on the mesh. The four-phonon rates are sampled at random, so the lifetime and share of a mode that is scattered mostly that way can be far off.", "It would be 119% higher without four-phonon scattering, the same with one isotope of each element, and 1% lower by relaxation times, which treat every collision as resisting the flow. The rise without four-phonon scattering is more than those collisions' share suggests, partly since it rests on modes with little other scattering, which are sampled coarsely. Tunnelling between modes gives 38% of it, or 0.18 W/(m K), which is left out of the shares of the heat above. Our own correction for the longest sound waves, which phono3py's mesh samples poorly, gives 6% of the conductivity. In grains of 100 nm, whose walls scatter every phonon, it is 0.43 W/(m K), or 93% as much. Of the heat in those grains, tunnelling aside, half is carried below 57 cm⁻¹ and nine tenths below 224, and the lowest three branches carry 28%. With the bulk crystal's tunnelling, the conductivity within such a grain is 0.44 W/(m K) along a, 0.44 along b and 0.41 along c. Tunnelling isn't calculated again for the mean values without four-phonon scattering, with one isotope of each element and in grains, but is held at 0.18 W/(m K).", "By the fitted force constants, the lowest optical mode at Γ is 19 cm⁻¹, moving the atoms mostly perpendicular to c, with 86% of its kinetic energy on Hg (43% on Hg2 and 43% on Hg1); and the lowest mode of the waves that double the cell, at the zone-boundary point q = (0, 0, 1), is 16 cm⁻¹, moving the atoms mostly perpendicular to c, with 94% of its kinetic energy on Hg (57% on Hg1 and 37% on Hg2). Under 40 cm⁻¹ the fit can be off by tens of cm⁻¹, and can hide a weak instability.", "At 300 K its phonons are strongly damped. Heat then also shifts their frequencies, which is left out, and can change the value by a third or more.", "A separate calculation of its harmonic spectrum, by frozen waves, found no imaginary mode at its own wavevectors.", "The remaining notes are on the crystal's structure and ground state.", "In r²SCAN+rVV10, a gap as narrow as this crystal's is often half the real one, or less."]}, "run_times": {"this_property": ["Drawing of randomly displaced supercells: 1 s on 4 vCPUs (AMD EPYC).", "r²SCAN+rVV10 single point, 144 runs: from 14 s (24 atoms, 36 k-points) to 62 s (40 atoms, 60 k-points) on 16 vCPUs (AMD EPYC), summing to 64 min.", "phono3py and FourPhonon, phonon Boltzmann transport with three-phonon scattering and randomly sampled four-phonon processes, after a fit of force constants to given forces (8 atoms, 1,210 three-phonon q-points): 2.5 min on 16 vCPUs (AMD EPYC).", "Together these used 18 vCPU-hours."]}}